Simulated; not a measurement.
{"formula": "NaLi2TlCl6", "space_group": "R3", "property": "effective masses", "method": {"name": "r²SCAN without spin–orbit coupling or phonons, as the bare bands' conductivity masses, averaged over each edge's carriers at 300 K", "program": "The DFT code and BoltzTraP2 26.3.1", "known_error": "We have no test on bands as narrow as its holes', whose masses depend strongly on the functional, and whose real carriers often hop as small polarons, while in our tests the electrons' masses of 12 semiconductors were 8% off HSE06's."}, "notes": ["A carrier's mass is the harmonic mean over directions.", "The distance to the next band is the least at one k-point, among the states within 0.1 eV of the edge.", "A density-of-states mass gives the effective density of states at 300 K, and can lie under the conductivity mass where a band isn't parabolic.", "Coordinates of k are in the reciprocal axes of the conventional cell.", "The remaining notes are on the crystal's structure and ground state.", "The gap of a halide in r²SCAN is typically 25 to 35% too narrow, by our tests."], "values": {"electron_mass_mₑ": 1.4, "electron_masses_by_direction_mₑ": {"in the ab plane": 1.3, "along c": 1.4}, "electron_density_of_states_mass_mₑ": 1.2, "effective_density_of_conduction_states_at_300_K_per_cm3": 3.2e+19, "conduction_bottom_at": "Γ", "distance_to_the_next_conduction_band_eV": 4.49, "hole_mass_mₑ": 5.1, "hole_masses_by_direction_mₑ": {"in the ab plane": 4.7, "along c": 6.0}, "hole_density_of_states_mass_mₑ": 13, "effective_density_of_valence_states_at_300_K_per_cm3": 1.1e+21, "valence_top_at": "near k = (0.14, 0.14, 0)", "distance_to_the_next_valence_band_eV": 0.0}, "structure": {"cell": {"a": 6.58, "c": 18.094}, "sites": [["Na", "3a", 0, 0, 0], ["Li", "3a", 0, 0, 0.2006], ["Li", "3a", 0, 0, 0.7025], ["Tl", "3a", 0, 0, 0.5094], ["Cl", "9b", 0.0156, 0.3437, 0.773], ["Cl", "9b", 0.0456, 0.7002, 0.2703]], "relaxed_in": "r²SCAN", "starting_structure": "a calculated one from the Alexandria database"}, "ground_state": {"method": "r²SCAN", "program": "dft", "energy_above_hull_meV_per_atom": 10, "magnetic_order": "none"}, "run_times": {"this_property": ["r²SCAN single point with band energies, 2 runs (10 atoms, 50 k-points): 8 s (bands at 1 k-point) and 12 s (bands at 43 k-points) on 4 vCPUs (Intel Xeon).", "r²SCAN single point with band energies, 4 runs (10 atoms, 50 k-points): from 12 s (bands at 320 k-points) to 21 s (bands at 267 k-points) on 16 vCPUs, summing to 72 s.", "BoltzTraP2, band interpolation and Boltzmann transport (10 atoms, 10 bands, 570 irreducible k-points): 7 s on 4 vCPUs (AMD EPYC).", "Together these used 21 vCPU-minutes."]}}